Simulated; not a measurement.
{"formula": "Sr2MgAg3Ge4", "space_group": "P-4m2", "property": "plasma frequency and Fermi velocity", "method": {"name": "r²SCAN", "program": "The DFT code and BoltzTraP2 26.3.1", "known_error": "In our tests on 28 metals, its plasma frequencies missed the measured ones by 13% in the median and were mostly too high, most of all in the magnets Fe and FeSn, at 1.7 and 2.6 times the measured."}, "notes": ["BoltzTraP2 interpolated the bands from 594 irreducible k-points. The sums over the Fermi surface are at 300 K, without spin–orbit coupling. The plasma frequency is Drude's, unscreened. All electrons are taken to have one mean free path λ, which isn't calculated. Correlations that make electrons heavier are left out."], "structure": {"cell": {"a": 4.401, "c": 11.402}, "sites": [["Sr", "2g", 0, 0.5, 0.2532], ["Mg", "1a", 0, 0, 0], ["Ag", "1b", 0.5, 0.5, 0], ["Ag", "2g", 0, 0.5, 0.634], ["Ge", "1c", 0.5, 0.5, 0.5], ["Ge", "1d", 0, 0, 0.5], ["Ge", "2g", 0, 0.5, 0.8603]], "relaxed_in": "r²SCAN", "starting_structure": "a calculated one from the Alexandria database"}, "values": {"plasma_frequency_eV": 4.35, "rms_fermi_velocity_1e5_m_per_s": 6.61, "resistivity_times_mean_free_path_1e-16_ohm_m2": 17.9, "lowest_plasma_frequency_eV": 3.11, "highest_plasma_frequency_eV": 4.86, "resistivity_times_mean_free_path_along_best_axis_1e-16_ohm_m2": 14.4, "resistivity_times_mean_free_path_along_worst_axis_1e-16_ohm_m2": 34.5}, "ground_state": {"method": "r²SCAN", "program": "dft", "energy_above_hull_meV_per_atom": 81, "magnetic_order": "none"}, "notes_on_the_results": {"notes": ["The plasma frequency is 4.86 eV in the ab plane and 3.11 along c, with a root mean square of 4.35. On their own k-mesh, these sums have 0.37 states per eV and atom at the Fermi level.", "The resistivity times λ is 14.4 × 10⁻¹⁶ Ω m² in the ab plane and 34.5 along c, with a harmonic mean of 17.9."]}, "run_times": {"this_property": ["r²SCAN single point with band energies (10 atoms, 196 k-points, bands at 45 k-points): 26 s on 4 vCPUs (AMD EPYC).", "r²SCAN single point with band energies, 6 runs (10 atoms, 196 k-points): from 15 s (bands at 105 k-points) to 41 s (bands at 320 k-points) on 16 vCPUs (AMD EPYC), summing to 3.1 min.", "BoltzTraP2, band interpolation and Boltzmann transport, 4 runs (10 atoms): from 5 s (5 bands, 45 irreducible k-points) to 8 s (5 bands, 594 irreducible k-points) on 4 vCPUs (Intel Xeon), summing to 25 s.", "Together these used 53 vCPU-minutes."]}}